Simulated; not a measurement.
{"formula": "Zr4CoGa3", "space_group": "Pmm2", "property": "magnetic moments under pressure", "method": {"name": "r²SCAN, from cells of slightly less and more volume with the shape and atoms relaxed, at 0 K", "program": "dft", "known_error": "In our tests of r²SCAN on three strongly magnetic metals, the net moment's fall with pressure was within 12% of the measured one in two of them, but three times too small in YFe₂, and in 29 crystals whose d ln m/d ln V was 1 or more, another meta-GGA found no magnetic order in half, and typically differed by a factor of two in the rest."}, "notes": ["The remaining notes are on the crystal's structure and ground state.", "r²SCAN puts the magnetic metals Cr, Fe and Co too low in energy beside many of their compounds, so one that has been made can seem unstable, most of all where that element is among its competing phases.", "r²SCAN can give a metal moments that are too large, or that the real one lacks, and can choose the wrong order."], "structure": {"cell": {"a": 3.753, "b": 3.888, "c": 10.209}, "sites": [["Zr", "1a", 0, 0, 0], ["Zr", "1b", 0, 0.5, 0.3033], ["Zr", "1c", 0.5, 0, 0.5133], ["Zr", "1d", 0.5, 0.5, 0.7934], ["Co", "1a", 0, 0, 0.7418], ["Ga", "1b", 0, 0.5, 0.5796], ["Ga", "1c", 0.5, 0, 0.2332], ["Ga", "1d", 0.5, 0.5, 0.0761]], "relaxed_in": "r²SCAN", "starting_structure": "a calculated one from the Alexandria database"}, "values": {"log_moment_slope_with_log_volume": 2.64, "hydrostatic_bulk_modulus_GPa": 121}, "ground_state": {"method": "r²SCAN", "program": "dft", "energy_above_hull_meV_per_atom": 67, "magnetic_order": "antiferromagnetic"}, "notes_on_the_results": {"notes": ["With 2% less and more volume (steps of 0.02 in ln V), and the shape and atoms relaxed, in the same magnetic order, the pressure changes by +2.51 and −2.32 GPa, which is a bulk modulus of 121 GPa. Each 1% of volume changes a by 0.41%, b by 0.29% and c by 0.29%.", "The integral of the spin density's size, which is 0.26 μB per atom, changes by −5.56% when squeezed and by +5.00% when stretched, so d ln m/d ln V is 2.64."]}, "run_times": {"this_property": ["r²SCAN relaxation in a fixed cell, 8 runs (16 atoms, 320 k-points, spin-polarised): from 81 s (2 steps) to 2.9 min (4 steps) on 16 vCPUs (AMD EPYC), summing to 17 min."]}}